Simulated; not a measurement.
{"formula": "Co3Ir", "space_group": "P-6m2", "property": "relaxed structure and formation energy", "method": {"name": "r²SCAN", "program": "dft", "known_error": "On magnetic metals in our tests, it missed measured formation enthalpies by 0.08 eV per atom and volumes by 2% on average. Its competing phases and elements may have used any of our builds. Put on one zero, their energies agreed within 0.13 meV per atom in nine of ten, but about one magnetic run in fifty ended in another state."}, "notes": ["A learned potential took the relaxation's first steps, and DFT finished it. No distortion of lower symmetry was looked for, except any that an order of spins or orbitals brings, so the crystal may be unstable against one.", "The values with spin–orbit coupling rest on a further run, with no atom moved and the spins started along c. All the others leave it out.", "The hull is built from a list of measured and predicted phases of these elements, in the same method. Most of those were relaxed by a learned potential and then loosely by DFT, which in a few left the potential's cell as it was.", "In our tests the cohesive energies of 22 transition metals missed by 0.4 eV per atom on average, and a compound carries its elements' errors in proportion.", "The states at the Fermi level are averaged over about 0.1 eV.", "A label such as Co1 counts that element's sites, in the structure's order.", "The formation energy is relative to ferromagnetic fcc Co (lower in r²SCAN than its usual form) and fcc Ir.", "The relaxed crystal is itself among the listed phases, one from the Materials Project.", "r²SCAN puts the magnetic metals Cr, Fe and Co too low in energy beside many of their compounds, so one that has been made can seem unstable, most of all where that element is among its competing phases. In our tests, the formation energies of CoSb, Co₂P, Zr₂Co, HfCo₂, FeGe, FeSi and Cr₃Si lay about 0.1 to 0.2 eV per atom above measured ones, but those of Pt's alloys with Cr or Fe (CrPt₃, FePt, FePt₃ and Fe₃Pt) lay about as far below.", "r²SCAN can give a metal moments that are too large, or that the real one lacks, and can choose the wrong order."], "structure": {"cell": {"a": 2.603, "c": 8.131}, "sites": [["Co", "1a", 0, 0, 0], ["Co", "2h", "1/3", "2/3", 0.2384], ["Ir", "1b", 0, 0, 0.5]], "relaxed_in": "r²SCAN", "before_relaxation": {"source": "a calculated one from the Materials Project", "space_group": "P-6m2", "cell": {"a": 2.609, "c": 8.127}, "sites": [["Co", "1a", 0, 0, 0], ["Co", "2h", "1/3", "2/3", 0.2384], ["Ir", "1b", 0, 0, 0.5]]}}, "values": {"formation_energy_eV_per_atom": 0.063, "energy_above_hull_meV_per_atom": 63, "cohesive_energy_eV_per_atom": 5.26, "band_gap_eV": 0.0, "states_at_fermi_level_per_eV_per_atom": 0.82, "unenhanced_sommerfeld_coefficient_mJ_per_K2_per_mol_of_atoms": 1.94, "density_g_per_cm3": 12.84, "volume_Å3_per_atom": 11.93, "magnetic_order": "ferromagnetic", "kind_of_order_is_decided_in_this_method": true, "net_moment_μB_per_formula_unit": 6.08, "formation_energy_with_spin_orbit_eV_per_atom": 0.057, "band_gap_with_spin_orbit_eV": 0.0, "states_at_fermi_level_with_spin_orbit_per_eV_per_atom": 0.87, "dimensions_of_bonding": 3, "is_polar": false, "nearest_neighbours_Å": {"Co–Co": 2.45, "Ir–Ir": 2.6}, "neighbours": {"Co1": "12 Co (6 at 2.45 and 6 at 2.60 Å) [anticuboctahedron]", "Co2": "9 Co (3 at 2.45 and 6 at 2.60 Å) and 3 Ir at 2.60 Å [anticuboctahedron]", "Ir": "6 Ir at 2.60 Å and 6 Co at 2.60 Å [anticuboctahedron]"}, "lowest_mixture_of_other_formulas": [{"formula": "Co", "share_of_atoms": 0.75}, {"formula": "Ir", "share_of_atoms": 0.25}], "energy_above_that_mixture_meV_per_atom": 63}, "notes_on_the_results": {"notes": ["Another structure of this formula, one built by analogy with a form of Mn₃Ir, in space group P6_3/mmc, lies 47 meV per atom below the crystal. That structure has a formation energy of 0.016 eV per atom and 11.8 Å³ per atom, and is listed with 8 atoms in its primitive cell. On its own mesh of k-points, that structure's gap is zero in r²SCAN."]}, "run_times": {"relaxation_and_ground_state": ["The learned potential PET-OMat, first guess at the structure, which DFT may not use (4 atoms): 8 s on 4 vCPUs (AMD EPYC).", "r²SCAN single point, 14 runs: from 6 s (4 atoms, 243 k-points, spin-polarised) to 1.8 min (8 atoms, 588 k-points, spin-polarised, light settings) on 4 vCPUs, summing to 8.8 min.", "r²SCAN single point, 2 runs (spin-polarised): 22 s (8 atoms, 2,500 k-points) and 45 s (16 atoms, 240 k-points, light settings) on 16 vCPUs (AMD EPYC).", "r²SCAN relaxation (4 atoms, 980 k-points, spin-polarised, 5 steps): 37 s on 4 vCPUs (Intel Xeon).", "r²SCAN relaxation, 3 runs (spin-polarised): from 13 s (4 atoms, 5,000 k-points, 5 steps) to 32 s (8 atoms, 588 k-points, 6 steps) on 16 vCPUs, summing to 64 s.", "r²SCAN single point with band energies (4 atoms, 5,000 k-points, bands at 345 k-points, spin-polarised): 18 s on 16 vCPUs (AMD EPYC).", "r²SCAN single point with density of states (4 atoms, 3,388 k-points, spin-polarised): 29 s on 4 vCPUs (AMD EPYC).", "r²SCAN+SOC single point with density of states (4 atoms, 3,388 k-points): 24 s on 16 vCPUs (AMD EPYC).", "Together these used 86 vCPU-minutes."]}}